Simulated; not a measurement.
{"formula": "Co4Rh3", "space_group": "I4/mmm", "property": "optical response and colour of a metal", "method": {"name": "r²SCAN", "program": "dft", "known_error": "In our tests on 21 metals, its reflectance near 633 nm missed the measured one by 4 percentage points in the median, but by 19 to 28 in copper, TiN and AuAl₂, and in an earlier test by 38 in VN."}, "notes": ["The spectrum is that of independent particles, without local fields or spin–orbit coupling. The free electrons' damping isn't calculated, but taken as 0.1 eV. The transitions between bands are smeared by 0.1 eV, and their lifetimes, which would smooth peaks and dips, are left out.", "A reflectance is a flat surface's at normal incidence, and the colour is that of its mirror reflection in daylight. They and ε are means over polarisations. The film is free-standing and has that mean ε, and the sunlight is AM1.5G. The sphere is far smaller than the wavelength, and a value for a range is a mean over photon energy.", "These are the figures of the magnetic order that is given, and can change much with that order. The plasma energy and colour can be far off if the moments are false.", "The lowest plasmon is taken as the first energy at which ε₁ rises through zero with an ε₂ under 2, or under 5 if that zero is sharp.", "The remaining notes are on the crystal's structure and ground state.", "r²SCAN puts the magnetic metals Cr, Fe and Co too low in energy beside many of their compounds, so one that has been made can seem unstable, most of all where that element is among its competing phases.", "r²SCAN can give a metal moments that are too large, or that the real one lacks, and can choose the wrong order."], "caution": "The crystal's structure or ground state is in some doubt; see the notes after the results.", "structure": {"cell": {"a": 2.632, "c": 24.945}, "sites": [["Co", "4e", 0, 0, 0.1378], ["Co", "4e", 0, 0, 0.4273], ["Rh", "2a", 0, 0, 0], ["Rh", "4e", 0, 0, 0.2905]], "relaxed_in": "r²SCAN", "starting_structure": "a calculated one from the Alexandria database"}, "values": {"unscreened_plasma_energy_of_free_electrons_eV": 6.64, "least_unscreened_plasma_energy_over_polarisations_eV": 5.4, "polarisation_of_plasmon_and_onset": "across c", "lowest_plasmon_eV": null, "interband_onset_eV": null, "reflectance_percent": {"450 nm": 66, "550 nm": 68, "633 nm": 70, "650 nm": 71}, "permittivity_at_633_nm": {"ε1": -15, "ε2": 26}, "interband_ε2": {"0.5 eV": 98, "0.75 eV": 59, "1 eV": 52, "1.25 eV": 40, "1.5 eV": 35, "2 eV": 25, "3 eV": 16, "5 eV": 5.1}, "plasmonic_quality_−ε1/ε2_at_633_nm": 0.58, "colour_CIELAB": {"L*": 86, "a*": 1, "b*": 2, "C*": 2}, "sunlight_absorbed_by_an_opaque_piece_percent": 26, "daylight_through_a_10_nm_film_percent": 16, "width_of_hyperbolic_range_eV": 0.0, "absorption_of_a_small_sphere_in_water_um2_per_um3": {"400 to 700 nm": 11, "700 to 1350 nm": 2.8}, "mean_interband_ε2_from_800_to_2500_nm": 53}, "ground_state": {"method": "r²SCAN", "program": "dft", "energy_above_hull_meV_per_atom": 66, "magnetic_order": "ferromagnetic"}, "notes_on_the_results": {"notes": ["The free electrons' plasma energy is 6.64 eV (7.2 across c and 5.4 along c). The plasmon is given for light polarised across c, where the crystal conducts best. That polarisation's ε₁ first rises through zero at 9.28 eV, but with an ε₂ of 2.0 that is too damped to count as a plasmon. With such a loss a zero counts only if its width is under a fifth of its energy, and this one's width is 3.57 eV. That polarisation has no plasmon up to 24 eV.", "For light polarised across c, the ε₂ of the transitions between bands is already over 1 at 0.3 eV, the lowest energy that is looked at, so no onset is given.", "At 633 nm, depending on the polarisation, it reflects 72% across c and 67% along c, a contrast of 4 points by the unrounded values.", "The absorption of a small sphere of it in water has no strong, clear peak between 0.5 and 5 eV, but rises to 96 μm² per μm³ by 5 eV. The sphere's plasmon needs ε₁ near −3.5 and a small ε₂.", "The remaining notes are on the crystal's structure and ground state.", "The ground state leaves out spin–orbit coupling, which is strong on Rh, and can change or remove the moments, and with them the order and any gap."]}, "run_times": {"this_property": ["r²SCAN single point with independent-particle optics (7 atoms, 1,024 k-points, 512-point k-mesh for the optics, 132 bands, k·p interpolation between the k-points, spin-polarised): 9.1 min on 4 vCPUs (Intel Xeon)."]}}